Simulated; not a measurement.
{"formula": "C2H7AsO2", "space_group": "C2/c", "property": "band gap", "method": {"name": "HSE06, without phonons or spin–orbit coupling, but for the values that name the coupling", "program": "dft", "known_error": "In our tests on crystals of molecules or rare-gas atoms, HSE06's gap was 2 to 4.6 eV narrower than our G₀W₀'s and 3.8 narrower than one measured band gap, though 0.3 above one edge of absorption."}, "notes": ["Coordinates of k are in the reciprocal axes of the conventional cell."], "values": {"band_gap_eV": 6.53, "gap_type": "direct", "valence_top_at": "Γ", "conduction_bottom_at": "Γ", "least_direct_gap_eV": 6.53, "band_gap_with_spin_orbit_eV": 6.53}, "structure": {"cell": {"a": 15.417, "b": 6.334, "c": 11.311, "beta": 126.17}, "sites": [["C", "8f", 0.0869, 0.1571, 0.4534], ["C", "8f", 0.1137, 0.2931, 0.7441], ["H", "8f", 0.0012, 0.1931, 0.3881], ["H", "8f", 0.0278, 0.3244, 0.6767], ["H", "8f", 0.1014, -0.0071, 0.4894], ["H", "8f", 0.1202, 0.1892, 0.3926], ["H", "8f", 0.1322, 0.131, 0.7839], ["H", "8f", 0.1572, 0.3159, 0.1398], ["H", "8f", 0.1571, 0.4043, 0.8348], ["As", "8f", 0.1609, 0.3319, 0.6231], ["O", "8f", 0.1246, 0.4148, 0.0509], ["O", "8f", 0.2058, 0.1948, 0.28]], "relaxed_in": "r²SCAN+rVV10", "starting_structure": "a measured one from the Crystallography Open Database"}, "ground_state": {"method": "r²SCAN+rVV10", "program": "dft", "energy_above_hull_meV_per_atom": 133, "band_gap_eV": 5.38, "magnetic_order": "none"}, "notes_on_the_results": {"notes": ["The valence bands are as high at a point near k = (0, 0.22, 0), to within 0.01 eV.", "Spin–orbit coupling doesn't change the gap in r²SCAN on this structure, and so is taken not to change HSE06's."]}, "run_times": {"this_property": ["HSE06 single point with band energies (48 atoms, 12 k-points, bands at 5 k-points): 18 s on 16 vCPUs (AMD EPYC).", "r²SCAN single point, 2 runs (48 atoms): 5 s (24 k-points) and 12 s (100 k-points) on 16 vCPUs (AMD EPYC).", "r²SCAN single point with band energies, 2 runs (48 atoms, 24 k-points): 6 s (bands at 15 k-points) and 13 s (bands at 65 k-points) on 16 vCPUs (AMD EPYC).", "r²SCAN+SOC single point with band energies (48 atoms, 24 k-points, with a search for the band edges over many further k-points): 15 s on 16 vCPUs (AMD EPYC).", "Together these used 18 vCPU-minutes.", "Of these, the runs added for a study of the band edges with spin–orbit coupling (methods run: r²SCAN, r²SCAN+SOC) used 14 vCPU-minutes.", "A calculation may also rest on runs that weren't added for it."]}}